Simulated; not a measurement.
{"formula": "NaCd6F12", "space_group": "R-3", "property": "optical response and colour of a metal", "method": {"name": "r²SCAN", "program": "dft", "known_error": "In our tests on 21 metals, its reflectance near 633 nm missed the measured one by 4 percentage points in the median, but by 19 to 28 in copper, TiN and AuAl₂, and in an earlier test by 38 in VN."}, "notes": ["The spectrum is that of independent particles, without local fields or spin–orbit coupling. The free electrons' damping isn't calculated, but taken as 0.1 eV. The transitions between bands are smeared by 0.1 eV, and their lifetimes, which would smooth peaks and dips, are left out.", "A reflectance is a flat surface's at normal incidence, and the colour is that of its mirror reflection in daylight. They and ε are means over polarisations. The film is free-standing and has that mean ε, and the sunlight is AM1.5G. The sphere is far smaller than the wavelength, and a value for a range is a mean over photon energy. The dip is the lowest clear local minimum from 390 to 750 nm, and its place is only rough.", "The lowest plasmon is taken as the first energy at which ε₁ rises through zero with an ε₂ under 2, or under 5 if that zero is sharp. The strongest peak of energy loss can lie far higher."], "caution": "The crystal's structure or ground state is in some doubt; see the notes after the results.", "values": {"unscreened_plasma_energy_of_free_electrons_eV": 2.49, "least_unscreened_plasma_energy_over_polarisations_eV": 2.42, "polarisation_of_plasmon_and_onset": "none, as they are those of the mean ε", "lowest_plasmon_eV": 1.73, "interband_onset_eV": null, "width_of_clear_window_above_plasmon_eV": 5.26, "reflectance_percent": {"450 nm": 1, "550 nm": 0, "633 nm": 3, "650 nm": 4}, "permittivity_at_633_nm": {"ε1": 0.54, "ε2": 0.18}, "dip_in_reflectance": {"wavelength_nm": 550, "reflectance_percent": 0}, "interband_ε2": {"0.5 eV": 6.3, "0.75 eV": 1.9, "1 eV": 0.81, "1.25 eV": 0.39, "1.5 eV": 0.2, "2 eV": 0.1, "3 eV": 0.03, "5 eV": 0.02}, "colour_CIELAB": {"L*": 5, "a*": 24, "b*": -7, "C*": 25}, "sunlight_absorbed_by_an_opaque_piece_percent": 62, "daylight_through_a_10_nm_film_percent": 98, "width_of_hyperbolic_range_eV": 0.0, "absorption_of_a_small_sphere_in_water_um2_per_um3": {"400 to 700 nm": 1.4, "700 to 1350 nm": 34}, "mean_interband_ε2_from_800_to_2500_nm": 1.4}, "structure": {"cell": {"a": 10.121, "c": 9.224}, "sites": [["Na", "3a", 0, 0, 0], ["Cd", "18f", 0.0513, 0.2599, 0.655], ["F", "18f", 0.0384, 0.2177, 0.3958], ["F", "18f", 0.0402, 0.2188, 0.8941]], "relaxed_in": "r²SCAN", "starting_structure": "a calculated one from the Alexandria database"}, "ground_state": {"method": "r²SCAN", "program": "dft", "energy_above_hull_meV_per_atom": 52, "magnetic_order": "none"}, "notes_on_the_results": {"notes": ["The free electrons' plasma energy is 2.49 eV (2.5 across c and 2.4 along c). With the transitions between bands, the lowest plasmon lies at 1.73 eV, where the mean ε₁ rises through zero and ε₂, with the free electrons' part, is 0.25. By axis, the lowest plasmons are: 1.72 eV across c and 1.75 eV along c.", "Up to 8 eV, the mean ε₂ of the transitions between bands has a local peak of 6.8 at 0.5 eV. It is already over 1 at 0.3 eV, the lowest energy that is looked at, so no onset is given. But it falls under 1 higher up. Counting only energies below 5 eV, it stays there longest from 0.94 eV, and that stretch ends at 6.99 eV. It stays under 1 from the plasmon up to 6.99 eV, which is a clear window of 5.26 eV.", "Between 0.5 and 5 eV, a small sphere of it in water absorbs with its most prominent peak at 1.12 eV, where its cross-section for each volume is 116 μm² per μm³ and ε is −3.3 + 0.92i for the polarisation that absorbs most. The sphere's plasmon needs ε₁ near −3.5 and a small ε₂.", "The remaining notes are on the crystal's structure and ground state.", "The ground state's Fermi level lies about 1.5 eV above a gap of about 3.7 eV, with 1 electron between them for every 19 atoms.", "In our runs, under 1% of the halogen-rich crystals that began from a measured structure were metals without moments. So the real crystal may distort, split its valences or take moments, and have a gap, though HSE06 seldom opened one in such a metal's own structure."]}, "run_times": {"this_property": ["r²SCAN single point with independent-particle optics (19 atoms, 250 k-points, 191 bands, k·p interpolation between the k-points): 59 s on 16 vCPUs (Intel Xeon)."]}}